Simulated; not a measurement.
{"reaction": "TiMe3 → TiMe2 + Me", "what": "Loss of Me from trimethyltitanium as a radical, in the gas", "ligands": {"Me": "methyl"}, "about": "Each species is calculated as one uncharged molecule in vacuum, in its lowest form found, whatever its form in a real solid, liquid or vapour. Molecules are chosen to fill series, and some have never been made.", "series": ["Loss of Me from MMe3 as a radical, in the gas", "Loss of X from TiX3 as a radical, in the gas", "Loss of Me from TiMeₙ as a radical, in the gas"], "method": {"program": "The DFT code, in Gaussian basis sets, with all electrons and scalar relativity (X2C).", "structures": "Shapes, conformers and spins were searched with the learned potential OrbMol-v2. The lowest few of each spin were then relaxed in PBE0-D3(BJ), which also gave the harmonic vibrations. That used x2c-TZVPPall on C and H, and the energies' basis on other atoms.", "energies": "Single points on those structures, each with a search for lower electronic states, in x2c-TZVPPall (quadruple zeta from K on) with added diffuse functions, and with no counterpoise correction. Open shells are unrestricted, and so is a singlet where that lowers it. Each species has the spin that is lowest in ωB97M-V, which is the main method. ωB97M(2) is a double hybrid. Its second-order term can fail badly for a partly filled d shell, above all in the first row.", "CCSD(T)": "On restricted Hartree–Fock orbitals, in x2c-TZVPPall, plus MP2's change on going to x2c-QZVPPall with added diffuse functions. Hf to Hg instead have cc-pwCVTZ-PP and cc-pwCVQZ-PP, with core potentials. The valence is correlated, with any shells just under it, and the rest is frozen. It isn't extrapolated to a complete basis.", "thermal_terms": "An ideal gas at 1 bar, of rigid rotors with PBE0-D3(BJ)'s unscaled harmonic vibrations. The entropy of modes under about 100 cm⁻¹ is damped by Grimme's formula. Only one conformer counts, so entropies and free energies of floppy molecules are rough. All the methods share these terms, and the spin–orbit shift.", "charges_and_bond_orders": "Intrinsic charges and spin populations come from the DFT code's own form of intrinsic atomic orbitals, and bond orders are Wiberg–Mayer indices in similar orbitals.", "spin_orbit_coupling": "Only degenerate radicals' first-order lowering is counted, from their PBE0 orbitals, or for a free atom from the DFT code's built-in PBE atom."}, "check_against_measurements": "On 30 measured transition metals' bond enthalpies (nearly all to F, Cl or methyl, and none of them to Zr or Hf), ωB97M-V is off by a mean of 18 kJ/mol (4.8%), and passes the marks that were set beforehand. Its changes between like molecules are 23% off, and 47 of the 49 clear ones have the right sign. The other methods' mean errors are PBE0-D3(BJ) 3.7%, r²SCAN-D4 6.2%, ωB97M(2) 5.3%, CCSD(T) 3.8% on 25. CCSD(T)'s leaves out 1 case with a free Cu atom or opposed spins, withheld by a rule made after this check showed that such values can be far off.", "check_of_the_search": "Of 139 random reactions that were searched again, with 2.5 times the effort and other random starts, 0 of 263 species and 2 of 32 saddles came out over 4 kJ/mol lower. The largest fall in a barrier was 41 kJ/mol (13%). The reaction enthalpies moved by a mean of 0.1 kJ/mol (0.04%). That leaves out 1 whose repeat hadn't ended.", "products_less_reactants": {"enthalpy_at_298_K_kJ_per_mol": {"ωB97M-V": 266.3, "PBE0-D3(BJ)": 260.8, "r²SCAN-D4": 257.3, "ωB97M(2)": 271.3, "CCSD(T)": 277.3}, "agreement": "The 5 values agree on its sign. They span 20 kJ/mol, or 7% of ωB97M-V's.", "its_parts_kJ_per_mol": {"ωB97M-V electronic energy": 275.1, "spin–orbit shift": 0.0, "PBE0-D3(BJ) zero-point energy": -11.3, "heating to 298 K": 2.5}, "PBE0-D3(BJ)_entropy_at_298_K_J_per_mol_K": 141, "ωB97M-V_Gibbs_energy_at_1_bar_kJ_per_mol": {"298 K": 224, "500 K": 194, "700 K": 163}, "D3(BJ)_dispersion's_part_of_PBE0's_value_kJ_per_mol": 6.9}, "the_broken_bond_in_PBE0-D3(BJ)": {"ligand": "Me", "distances_Å": {"Ti–C": 2.082}, "bond_order": 0.86, "relaxed_force_constant_N_per_m": 181, "ligand's_intrinsic_charge_e": -0.42, "ligand's_Bader_charge_e": -0.55, "electronic_energy_to_part_the_unrelaxed_fragments_kJ_per_mol": 307, "their_relaxation_afterwards_kJ_per_mol": {"the rest": -1, "the ligand": -36}}, "ceilings_on_the_rate": {"method": "A rough ceiling, as no path was searched: the equilibrium constant, times the rate at which the two products would rejoin if every collision of hard spheres 5 Å across did so, and at most kT/h. A barrier to rejoining, a change of spin or the need to line up makes the real rate lower, perhaps by powers of ten. It's the forward rate alone, in the high-pressure limit, so a small molecule at a reactor's pressure can be far slower, and a surface far faster. The rates aren't checked against measurements, and an error of 10 kJ/mol changes one 8-fold at 300 °C. The methods share their entropies, whose error can be tenfold too, and isn't in the spread.", "200 °C": {"log10_of_the_rate_per_s": {"ωB97M-V": -11.8, "PBE0-D3(BJ)": -11.2, "r²SCAN-D4": -10.8, "ωB97M(2)": -12.3, "CCSD(T)": -13.0}, "spread_across_methods_in_powers_of_ten": 2.2, "in_ωB97M-V": {"set_by": "the products' parting", "ΔH_kJ_per_mol": 265, "log10_of_the_prefactor_of_exp(−ΔH/RT)_per_s": 17.5}}, "300 °C": {"log10_of_the_rate_per_s": {"ωB97M-V": -6.7, "PBE0-D3(BJ)": -6.1, "r²SCAN-D4": -5.8, "ωB97M(2)": -7.1, "CCSD(T)": -7.7}, "spread_across_methods_in_powers_of_ten": 1.8, "in_ωB97M-V": {"set_by": "the products' parting", "ΔH_kJ_per_mol": 264, "log10_of_the_prefactor_of_exp(−ΔH/RT)_per_s": 17.4}}, "400 °C": {"log10_of_the_rate_per_s": {"ωB97M-V": -3.0, "PBE0-D3(BJ)": -2.6, "r²SCAN-D4": -2.3, "ωB97M(2)": -3.4, "CCSD(T)": -3.9}, "spread_across_methods_in_powers_of_ten": 1.5, "in_ωB97M-V": {"set_by": "the products' parting", "ΔH_kJ_per_mol": 263, "log10_of_the_prefactor_of_exp(−ΔH/RT)_per_s": 17.4}}}, "species": [{"species": "TiMe3", "name": "trimethyltitanium", "formula": "C3H9Ti", "spin": "doublet", "⟨S²⟩_in_ωB97M-V": 0.755, "starts_relaxed": {"by the learned potential": 16, "by DFT, until clearly higher": 1}, "in_PBE0-D3(BJ)": {"bonds_to_the_centre": [{"ligand": "Me", "count": 3, "distances_Å": {"Ti–C": 2.082}, "bond_order": 0.86, "relaxed_force_constant_N_per_m": 181, "ligand's_intrinsic_charge_e": -0.42}], "angles_degrees": {"C–Ti–C": [117]}, "centre's_charge_e": {"intrinsic": 1.25, "Bader": 1.65}, "centre's_intrinsic_spin_population": 1.11, "dipole_moment_D": 1.02, "highest_filled_level_eV": -5.66, "orbital_gap_eV": 4.39, "zero_point_energy_kJ_per_mol": 264.2, "entropy_at_298_K_J_per_mol_K": 382, "strongest_harmonic_infrared_bands_[cm⁻¹,km/mol]": [[515, 29], [586, 227], [1136, 48], [1413, 19], [3113, 22]], "atoms_Å": "Ti 0.000 0.000 0.000; C -0.768 -1.693 0.938; H -1.626 -1.392 1.555; H -1.118 -2.442 0.221; H -0.030 -2.161 1.598; C -0.283 0.152 -2.057; H -0.589 -0.803 -2.496; H -1.083 0.882 -2.250; H 0.619 0.499 -2.569; C 1.762 0.793 0.777; H 2.466 1.087 -0.008; H 1.513 1.691 1.360; H 2.263 0.088 1.448"}}, {"species": "TiMe2", "name": "dimethyltitanium", "formula": "C2H6Ti", "spin": "triplet", "⟨S²⟩_in_ωB97M-V": 2.009, "spins_tried": ["singlet", "triplet"], "electronic_energies_of_other_low_spins_over_this_one_kJ_per_mol": {"broken-symmetry singlet (a mixture of spins, with ⟨S²⟩ = 0.95 in ωB97M-V)": {"ωB97M-V": 30.5, "PBE0-D3(BJ)": 34.3, "r²SCAN-D4": 33.8, "ωB97M(2)": 33.2}}, "starts_relaxed": {"by the learned potential": 34, "by DFT, until clearly higher": 2}, "in_PBE0-D3(BJ)": {"bonds_to_the_centre": [{"ligand": "Me", "count": 2, "distances_Å": {"Ti–C": 2.095}, "bond_order": 0.84, "relaxed_force_constant_N_per_m": 171, "ligand's_intrinsic_charge_e": -0.45}], "angles_degrees": {"C–Ti–C": [122]}, "centre's_charge_e": {"intrinsic": 0.9, "Bader": 1.17}, "centre's_intrinsic_spin_population": 2.12, "dipole_moment_D": 1.81, "highest_filled_level_eV": -5.02, "orbital_gap_eV": 3.59, "zero_point_energy_kJ_per_mol": 174.7, "entropy_at_298_K_J_per_mol_K": 329, "strongest_harmonic_infrared_bands_[cm⁻¹,km/mol]": [[399, 21], [529, 91], [552, 54], [1130, 26], [2988, 16]], "atoms_Å": "Ti 0.000 0.000 0.000; C 1.776 -1.017 -0.448; H 1.785 -2.048 -0.085; H 1.933 -1.039 -1.535; H 2.632 -0.493 0.000; C -1.567 -0.913 1.047; H -1.777 -0.357 1.971; H -1.355 -1.951 1.320; H -2.482 -0.902 0.439"}}, {"species": "Me", "name": "methyl radical", "formula": "CH3", "smiles": "[CH3]", "spin": "doublet", "⟨S²⟩_in_ωB97M-V": 0.753}], "run_times": ["search over shapes, conformers and spins, with the learned potential OrbMol-v2, 3 runs (4 to 13 atoms): 14 to 44 s each on 4 vCPUs (AMD EPYC).", "PBE0-D3(BJ) relaxations and vibrations, in the DFT code, 3 runs (4 to 13 atoms): 14 to 262 s each on 4 vCPUs (AMD EPYC, Intel Xeon).", "single points in four functionals, with PBE0's charges and bond orders, in the DFT code, 4 runs (4 to 13 atoms): 15 to 223 s each on 4 vCPUs (AMD EPYC).", "CCSD(T) in a triple-zeta basis, and MP2 in a quadruple-zeta one, in the DFT code (13 atoms): 488 s on 16 vCPUs (AMD EPYC).", "CCSD(T) in a triple-zeta basis, and MP2 in a quadruple-zeta one, in the DFT code (9 atoms): 251 s on 8 vCPUs (Intel Xeon).", "CCSD(T) in a triple-zeta basis, and MP2 in a quadruple-zeta one, in the DFT code (4 atoms): 4 s on 4 vCPUs (AMD EPYC).", "PBE0-D3(BJ) single points of the two unrelaxed fragments, in the DFT code (9 atoms): 15 s on 4 vCPUs (AMD EPYC)."]}